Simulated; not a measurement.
{"formula": "Au3Al", "space_group": "C2/m", "property": "relaxed structure and formation energy", "method": {"name": "r²SCAN", "program": "dft", "known_error": "On alloys and other crystals with few anions or none in our tests, it missed measured formation enthalpies by 0.05 eV per atom and volumes by 1.5% on average. Its competing phases and elements may have used any of our builds. Put on one zero, their energies agreed within 0.13 meV per atom in nine of ten, but about one magnetic run in fifty ended in another state."}, "notes": ["The values with spin–orbit coupling rest on a further run, with no atom moved. All the others leave it out.", "The hull is built from a list of measured and predicted phases of these elements, in the same method. Most of those were relaxed by a learned potential and then loosely by DFT, which in a few left the potential's cell as it was.", "In our tests the cohesive energies of 22 transition metals missed by 0.4 eV per atom on average, and a compound carries its elements' errors in proportion.", "The states at the Fermi level are averaged over about 0.1 eV.", "A label such as Au1 counts that element's sites, in the structure's order.", "The formation energy is relative to fcc Au and fcc Al."], "values": {"formation_energy_eV_per_atom": -0.217, "energy_above_hull_meV_per_atom": 38, "cohesive_energy_eV_per_atom": 3.68, "band_gap_eV": 0.0, "states_at_fermi_level_per_eV_per_atom": 0.25, "unenhanced_sommerfeld_coefficient_mJ_per_K2_per_mol_of_atoms": 0.6, "density_g_per_cm3": 15.15, "volume_Å3_per_atom": 16.93, "magnetic_order": "none", "formation_energy_with_spin_orbit_eV_per_atom": -0.227, "band_gap_with_spin_orbit_eV": 0.0, "states_at_fermi_level_with_spin_orbit_per_eV_per_atom": 0.25, "dimensions_of_bonding": 3, "is_polar": false, "nearest_neighbours_Å": {"Au–Al": 2.61}, "neighbours": {"Au1": "4 Al at 2.78 Å and 10 Au at 2.84 to 3.33 Å", "Au2": "2 Al at 2.61 Å and 8 Au at 2.83 to 3.14 Å", "Al": "8 Au (4 at 2.61 and 4 at 2.78 Å) [cube]"}, "shortest_distances_of_other_pairs_Å": {"Al–Al": 3.33}, "lowest_mixture_of_other_formulas": [{"formula": "Au8Al3", "space_group": "R-3c", "share_of_atoms": 0.688, "formation_energy_eV_per_atom": -0.274, "structure_is_from": "the Materials Project"}, {"formula": "Au4Al", "space_group": "P2_13", "share_of_atoms": 0.312, "formation_energy_eV_per_atom": -0.212, "structure_is_from": "the Materials Project"}], "energy_above_that_mixture_meV_per_atom": 38}, "structure": {"cell": {"a": 9.835, "b": 3.333, "c": 4.444, "beta": 111.61}, "sites": [["Au", "2a", 0, 0, 0], ["Au", "4i", 0.2181, 0, 0.7222], ["Al", "2d", 0, 0.5, 0.5]], "relaxed_in": "r²SCAN", "before_relaxation": {"source": "a calculated one from the Alexandria database", "space_group": "C2/m", "cell": {"a": 9.912, "b": 3.247, "c": 4.605, "beta": 110.28}, "sites": [["Au", "2a", 0, 0, 0], ["Au", "4i", 0.2207, 0, 0.7261], ["Al", "2d", 0, 0.5, 0.5]]}}, "notes_on_the_results": {"notes": ["DFT reaches this structure both by itself and after a learned potential has taken the relaxation's first steps. No distortion of lower symmetry was looked for, except any that an order of spins or orbitals brings, so the crystal may be unstable against one.", "Another structure of this formula, one built by analogy with a form of Ag₃Al, in space group R3, lies 9 meV per atom below the crystal. That structure has a formation energy of −0.226 eV per atom and 17.0 Å³ per atom, and is listed with 20 atoms in its primitive cell. On its own mesh of k-points, that structure's gap is zero in r²SCAN.", "No lower state came from starting with parallel spins."]}, "run_times": {"relaxation_and_ground_state": ["The learned potential PET-MAD, first guess at the structure, which DFT may not use (4 atoms): 15 s on 4 vCPUs (Intel Xeon).", "r²SCAN single point, 5 runs (4 atoms): from 6 s (135 k-points, spin-polarised) to 22 s (512 k-points, spin-polarised, light settings) on 4 vCPUs, summing to 69 s.", "r²SCAN relaxation, 3 runs (4 atoms): from 6 s (576 k-points, 2 steps) to 43 s (3,456 k-points, 13 steps) on 16 vCPUs (AMD EPYC), summing to 64 s.", "r²SCAN relaxation (4 atoms, 243 k-points, 6 steps): 8 s on 4 vCPUs (AMD EPYC).", "r²SCAN single point with band energies (4 atoms, 720 k-points, bands at 848 k-points): 6 s on 16 vCPUs (AMD EPYC).", "r²SCAN single point with density of states (4 atoms, 2,496 k-points): 11 s on 16 vCPUs (AMD EPYC).", "r²SCAN+SOC single point with density of states (4 atoms, 2,496 k-points): 31 s on 16 vCPUs (AMD EPYC).", "Together these used 36 vCPU-minutes."]}}